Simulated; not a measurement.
{"material": "I4/mmm MoSi₂(110) on P4/mmm FePd(101)", "family": "joints between two conductors", "design": {"substrate": "FePd", "film": "MoSi2", "fit": 1}, "method": "One abrupt interface between two stoichiometric slabs in vacuum, at 0 K, with the film strained to the substrate. Indices are on the axes of each space group's standard setting. Each crystal was relaxed beforehand in r²SCAN+rVV10 in VASP. The learned potential PET-MAD ranked its faces and endings, and with D3 chose the arrangement, and but for magnetic metals and some other magnets set the film's thinning and inner displacements and each slab's far face, which DFT holds as they are. r²SCAN+rVV10 in our DFT code (PAW, 480 eV, dipole correction) relaxed up to 6 Å on each side of the interface, and the same atoms of each slab alone, for up to three pairs of endings. The values are those of the pair with the highest work of separation less the cost of its two cuts, which is the potential's less what the bare slabs gain in DFT.", "check_against_measurements": {"summary": "The works were compared with published values for 30 pairs. The 6 pairs of solid elements, whose values rest on estimated surface energies, were 0.27 J/m² off (root mean square), but the 24 of a metal on a carbide, nitride or boride, mostly measured as liquid drops and then raised by 28% (the median by which the solid metals' calculated surface energies exceed their liquids' measured surface tensions), were 1.3 J/m² too high on average, and their differences hardly beat predicting none (1.15 against 1.26 J/m²). The work functions of 41 faces, nearly all of elements, were 0.31 eV off, and 0.11 eV too low on average. Works between other compounds, and the distance, are unchecked. About a fifth of the library was added after this comparison: most of its magnets, ordered alloys and semimetals, every crystal of over 24 atoms, and those with Pr, Nd or a noble gas.", "properties": {"work of separation": {"bar": "missed, with an error in a change of 1.18 J/m², against a bar of 0.45 and 1.44 for predicting no change", "least_change_taken_as_resolved": "1.45 J/m²"}, "contact potential": {"bar": "missed, with an error in a change of 0.41 eV, against a bar of 0.30 and 0.82 for predicting no change", "least_change_taken_as_resolved": "0.45 eV"}}}, "warnings": ["r²SCAN often makes a magnetic metal's moments too large, as it may FePd's.", "Nothing tests how far the two crystals would react in time, or whether this interface could be grown. Other faces, endings or oxygen contents can give very different values."], "substrate": {"formula": "FePd", "space_group": "P4/mmm", "lattice_lengths_A": [2.7, 2.7, 3.721], "face": "(101)", "cells_in_the_ending": 1, "outer_planes_before_relaxing": "FePd, FePd at 2.2 Å", "on_the_relaxed_bare_face": "each element's outermost atom lies at a depth of 0.0 Å for Pd and 0.1 Å for Fe", "bare_work_function_eV": 4.71}, "film": {"formula": "MoSi2", "space_group": "I4/mmm", "lattice_lengths_A": [3.198, 3.198, 7.817], "face": "(110)", "cells_in_the_ending": 1, "outer_planes_before_relaxing": "MoSi₂, MoSi₂ at 2.3 Å", "on_the_relaxed_bare_face": "each element's outermost atom lies at a depth of 0.0 Å for Si and 0.1 Å for Mo", "note": "The lattice lengths are the unstrained crystal's, and the bare levels the strained film's.", "bare_work_function_eV": 4.2}, "fit": "2 cells of MoSi₂(110) on 3 of FePd(101), with [1-11] along [10-1], in 37.2 Å² and 72 atoms; the film is strained by +3.5% and +1.8% in the plane and −0.7% along its normal", "values": {"work_of_separation_J_per_m2": 4.01, "shortest_distance_across_A": 2.38, "contact_potential_eV": -0.51}, "standard_errors": {}, "definitions": {"work_of_separation_J_per_m2": "The energy to part the interface into two relaxed slabs, with the film still strained.", "shortest_distance_across_A": "The shortest distance between an atom of the substrate and one of the film.", "contact_potential_eV": "The film's work function less the substrate's, on the bare faces that join."}, "search": ["the learned potential PET-MAD, with D3's dispersion, relaxed 32 placings, and has a work of separation of 4.95 J/m² for this one", "FePd ends, before relaxing and in one cell of its face, in FePd, FePd at 2.2 Å", "MoSi₂ ends, before relaxing and in one cell of its face, in MoSi₂, MoSi₂ at 2.3 Å", "FePd's (101) is (111) on the fcc-like axes that are often used for it", "the potential has no spin, and was given Cr in place of Fe", "in the search, magnetic FePd kept its bulk's structure throughout"], "other_endings": [], "bonding": "shortest distance across 2.38 Å (Si–Fe, the film's atom first); contacts within 1.17 times their covalent radii and 0.7 Å of both atoms' shortest: Si–Fe 10.7 per nm² at 2.38–2.54 Å, Si–Pd 10.7 per nm² at 2.39–2.60 Å, Mo–Fe 8.1 per nm² at 2.66–2.98 Å, Mo–Pd 10.7 per nm² at 2.73–3.07 Å", "magnetism": ["bulk FePd is ferromagnetic, with 3.2 µB on Fe and 3.5 µB for each formula unit, which came lowest from 6 collinear starts in VASP's r²SCAN before it was relaxed, by 87 meV for each magnetic atom; longer and non-collinear orders weren't tried, and the real crystal's may differ", "in our DFT code's spheres, which differ from VASP's, its magnetic atoms nearest the interface have 2.8 to 3.2 µB on Fe, against 3.3 µB on Fe at the bare face; inside the slab they have 3.3 µB on Fe", "with spins started as in the bulk, the joined cell has 62.2 µB, and its parts 63.4"], "moments_of_the_structures_atoms_bohr_magnetons": [3.35, 0.32, 3.26, 0.39, 3.27, 0.37, 3.22, 0.38, 3.28, 0.37, 2.81, 0.26, 3.35, 0.33, 3.26, 0.38, 3.27, 0.37, 3.23, 0.39, 3.23, 0.37, 3.2, 0.17, 3.35, 0.32, 3.26, 0.38, 3.27, 0.36, 3.23, 0.38, 3.22, 0.37, 3.19, 0.26, 0.01, -0.0, -0.0, 0.0, -0.0, -0.0, -0.0, -0.0, 0.0, -0.0, 0.0, -0.0, 0.01, 0.0, 0.0, 0.06, -0.01, -0.05, 0.01, -0.0, -0.0, 0.0, -0.0, -0.0, -0.0, 0.0, 0.0, -0.0, 0.0, 0.0, 0.01, 0.0, 0.0, 0.03, -0.04, -0.01], "structure": {"cell_A": [[0.0, 4.598, 0.0], [-8.1, 0.0, 0.0], [0.0, 0.0, 38.4]], "symbols": "Fe Pd Fe Pd Fe Pd Fe Pd Fe Pd Fe Pd Fe Pd Fe Pd Fe Pd Fe Pd Fe Pd Fe Pd Fe Pd Fe Pd Fe Pd Fe Pd Fe Pd Fe Pd Mo Si Si Mo Si Si Mo Si Si Mo Si Si Mo Si Si Mo Si Si Mo Si Si Mo Si Si Mo Si Si Mo Si Si Mo Si Si Mo Si Si", "substrate_atoms": 36, "positions_from_the_learned_potential_A": [[-5.4, 1.27, 7.12], [-4.05, 3.57, 7.12], [-5.4, 2.85, 9.31], [-4.05, 0.55, 9.31], [-5.4, 4.44, 11.49], [-4.05, 2.14, 11.49], [-5.4, 1.43, 13.68], [-4.05, 3.73, 13.68], [-5.4, 3.01, 15.86], [-4.05, 0.71, 15.86], [-5.4, 0.0, 18.05], [-4.05, 2.3, 18.05], [-2.7, 1.27, 7.12], [-1.35, 3.57, 7.12], [-2.7, 2.85, 9.31], [-1.35, 0.55, 9.31], [-2.7, 4.44, 11.49], [-1.35, 2.14, 11.49], [-2.7, 1.43, 13.68], [-1.35, 3.73, 13.68], [-2.7, 3.01, 15.86], [-1.35, 0.71, 15.86], [-2.7, 0.0, 18.05], [-1.35, 2.3, 18.05], [0.0, 1.27, 7.12], [-6.75, 3.57, 7.12], [0.0, 2.85, 9.31], [-6.75, 0.55, 9.31], [0.0, 4.44, 11.49], [-6.75, 2.14, 11.49], [0.0, 1.43, 13.68], [-6.75, 3.73, 13.68], [0.0, 3.01, 15.86], [-6.75, 0.71, 15.86], [0.0, 0.0, 18.05], [-6.75, 2.3, 18.05], [-7.52, 1.91, 31.2], [-6.15, 4.19, 31.28], [-0.79, 4.23, 31.28], [-1.45, 0.76, 29.04], [-0.09, 3.04, 29.08], [-6.86, 0.78, 29.08], [-7.53, 1.91, 26.83], [-6.16, 4.19, 26.83], [-0.8, 4.23, 26.83], [-1.44, 0.76, 24.61], [-0.08, 3.04, 24.6], [-6.87, 0.79, 24.6], [-7.52, 1.91, 22.35], [-6.17, 4.21, 22.37], [-0.78, 4.21, 22.38], [-1.49, 0.69, 20.22], [-0.11, 3.04, 20.1], [-6.83, 0.78, 20.1], [-3.47, 4.21, 31.2], [-2.1, 1.89, 31.28], [-4.84, 1.93, 31.28], [-5.5, 3.06, 29.04], [-4.14, 0.74, 29.08], [-2.81, 3.08, 29.08], [-3.48, 4.21, 26.83], [-2.11, 1.89, 26.83], [-4.85, 1.93, 26.83], [-5.51, 3.06, 24.6], [-4.14, 0.74, 24.6], [-2.82, 3.08, 24.6], [-3.47, 4.21, 22.38], [-2.12, 1.9, 22.39], [-4.83, 1.93, 22.38], [-5.48, 3.11, 20.24], [-4.12, 0.75, 20.1], [-2.79, 3.05, 20.12]], "relaxed_positions_A": [[-5.4, 1.27, 7.12], [-4.05, 3.57, 7.12], [-5.4, 2.85, 9.31], [-4.05, 0.55, 9.31], [-5.4, 4.44, 11.49], [-4.05, 2.14, 11.49], [-5.4, 1.42, 13.67], [-4.05, 3.73, 13.66], [-5.41, 2.96, 15.77], [-4.07, 0.64, 15.89], [-5.4, 0.1, 18.3], [-4.05, 2.41, 17.92], [-2.7, 1.27, 7.12], [-1.35, 3.57, 7.12], [-2.7, 2.85, 9.31], [-1.35, 0.55, 9.31], [-2.7, 4.44, 11.49], [-1.35, 2.14, 11.49], [-2.7, 1.44, 13.71], [-1.35, 3.75, 13.67], [-2.65, 2.96, 15.8], [-1.35, 0.7, 15.94], [-2.78, 0.05, 18.01], [-1.35, 2.34, 18.26], [0.0, 1.27, 7.12], [-6.75, 3.57, 7.12], [0.0, 2.85, 9.31], [-6.75, 0.55, 9.31], [0.0, 4.44, 11.49], [-6.75, 2.14, 11.49], [-0.01, 1.44, 13.71], [-6.76, 3.73, 13.65], [-0.04, 2.96, 15.8], [-6.74, 0.64, 15.87], [0.09, 0.05, 18.0], [-6.74, 2.37, 17.92], [-7.41, 1.16, 31.29], [-6.04, 3.44, 31.37], [-0.68, 3.48, 31.37], [-1.34, 0.01, 29.13], [0.02, 2.29, 29.17], [-6.75, 0.02, 29.17], [-7.42, 1.16, 26.92], [-6.05, 3.44, 26.92], [-0.69, 3.48, 26.92], [-1.34, 0.01, 24.68], [0.02, 2.29, 24.68], [-6.76, 0.02, 24.68], [-7.42, 1.15, 22.45], [-6.06, 3.44, 22.44], [-0.68, 3.47, 22.43], [-1.34, 0.0, 20.25], [0.09, 2.32, 20.18], [-6.79, -0.01, 20.23], [-3.36, 3.46, 31.29], [-1.99, 1.14, 31.37], [-4.73, 1.18, 31.37], [-5.39, 2.31, 29.13], [-4.03, -0.01, 29.17], [-2.7, 2.32, 29.17], [-3.37, 3.45, 26.92], [-2.0, 1.14, 26.92], [-4.74, 1.18, 26.92], [-5.39, 2.31, 24.68], [-4.03, -0.01, 24.68], [-2.7, 2.32, 24.68], [-3.36, 3.46, 22.44], [-2.0, 1.15, 22.43], [-4.73, 1.17, 22.44], [-5.39, 2.31, 20.29], [-4.0, 0.02, 20.23], [-2.78, 2.29, 20.18]], "largest_force_eV_per_A": 0.059}, "run_times": ["structure search with the learned potential PET-MAD and D3 (72 atoms): 93 s on 16 vCPUs (AMD EPYC).", "r²SCAN+rVV10 relaxation of a slab in our DFT code, 4 runs (36 to 72 atoms): 35 to 4,174 s each on 16 vCPUs (AMD EPYC, Intel Xeon).", "r²SCAN+rVV10 single point of a slab in our DFT code, 3 runs (36 to 72 atoms): 20 to 417 s each on 16 vCPUs (AMD EPYC, Intel Xeon)."]}